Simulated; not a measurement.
{"formula": "BiAlS2", "space_group": "C2/c", "property": "surface energy and work function", "of": {"face": "(1 0 0)", "termination": "half a plane of Bi, with S at 2.80 Å beneath it as cut"}, "method": {"name": "r²SCAN on a slab", "program": "dft", "known_error": "In our r²SCAN tests, work functions were 0.2 eV too low on average and up to 0.7 (37 faces of 16 crystals), and five elements' mean surface energies within 21% of measurement; compounds' are untested."}, "notes": ["The surface stress is rough: in our test on one face of a metal, it went from 0.8 to 1.9 N/m with the mesh and the thickness.", "The cut leaves half of one plane on each side, and a face that ends in a whole plane can have very different values.", "The cut breaks 9.3 Bi–S (2.80 Å) and 4.6 Bi–Bi (3.37 Å) bonds per nm², for the two new faces together.", "The slab is bare and stoichiometric. A learned potential (PET-OMat) chose its cut and starting positions, from which r²SCAN relaxed it. A reconstruction may have been missed, and no other thickness was tried.", "The values leave out spin–orbit coupling."], "caution": "Some of these results are doubtful; see the notes after them.", "values": {"surface_energy_J_per_m2": 0.52, "work_function_eV": 3.6, "tensile_surface_stress_averaged_over_directions_N_per_m": 0.3, "outer_atoms_move_out_from_slab_middle_A": {"Bi": -0.36}}, "structure": {"cell": {"a": 16.517, "b": 3.513, "c": 6.126, "beta": 97.52}, "sites": [["Bi", "4e", 0, 0.1985, 0.25], ["Al", "4c", 0.25, 0.25, 0], ["S", "8f", 0.1708, 0.2441, 0.3052]], "relaxed_in": "r²SCAN", "starting_structure": "a calculated one from the Alexandria database", "slab": {"atoms": 32, "thickness_A": 16.4, "surface_cell": {"a": 3.51, "b": 12.25, "gamma": 90.0}}}, "ground_state": {"method": "r²SCAN", "program": "dft", "energy_above_hull_meV_per_atom": 29, "magnetic_order": "none"}, "notes_on_the_results": {"notes": ["The final run, on a finer mesh than the relaxation's, leaves forces of up to 0.14 eV/Å, so the moves are rough."]}, "run_times": {"this_property": ["The learned potential PET-OMat, first guess at the structure, which DFT may not use (8 atoms): 10 s on 4 vCPUs (Intel Xeon).", "The learned potential PET-OMat, screening and relaxations of candidate slabs, 3 runs (at most 112 atoms): from 42 s (1 face) to 4.9 min (15 faces) on 16 vCPUs (AMD EPYC), summing to 6.8 min.", "r²SCAN relaxation in a fixed cell, 5 runs (cell with vacuum): from 55 s (32 atoms, 30 k-points, 8 steps) to 85 s (48 atoms, 24 k-points, 5 steps) on 16 vCPUs (AMD EPYC), summing to 5.4 min.", "r²SCAN single point, 10 runs: from 21 s (8 atoms, 1,232 k-points) to 82 s (48 atoms, 48 k-points, cell with vacuum) on 16 vCPUs (AMD EPYC), summing to 7.5 min.", "Together these used 5.3 vCPU-hours.", "These runs were for 5 cuts of its faces together."]}}